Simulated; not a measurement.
{"formula": "YCo2Ge4", "space_group": "Pnma", "property": "electric field gradients and quadrupole couplings", "method": {"name": "r²SCAN", "program": "dft", "known_error": "In our tests on 74 crystals, 83 quadrupole couplings of various elements lay typically 10% from the measured ones, and within 25% four times in five, though small ones can be far off."}, "notes": ["The gradients are for atoms at rest. Vzz is the tensor's principal value of largest size. A coupling is the size of eQVzz/h, for the isotope's tabulated quadrupole moment Q (Stone, IAEA, INDC(NDS)-0833, 2021). A site's number counts its element's sites in the structure's order.", "The remaining notes are on the crystal's structure and ground state.", "r²SCAN puts the magnetic metals Cr, Fe and Co too low in energy beside many of their compounds, so one that has been made can seem unstable, most of all where that element is among its competing phases."], "caution": "Some of these results are doubtful; see the notes after them.", "values": {"sites": {"Y": {"Vzz_1e21_V_per_m2": 3.46, "asymmetry": 0.5}, "Co1": {"Vzz_1e21_V_per_m2": 2.25, "asymmetry": 0.65, "Vzz_axis": "along a (towards a neighbouring Ge)", "isotope": "59Co", "quadrupole_coupling_size_MHz": 22.9, "highest_NQR_line_MHz": 4.68}, "Co2": {"Vzz_1e21_V_per_m2": 3.1, "asymmetry": 0.55, "Vzz_axis": "at 74° to its shortest bond (to Ge)", "isotope": "59Co", "quadrupole_coupling_size_MHz": 31.5, "highest_NQR_line_MHz": 6.53}, "Ge1": {"Vzz_1e21_V_per_m2": -4.62, "asymmetry": 0.21, "isotope": "73Ge", "quadrupole_coupling_size_MHz": 21.9, "highest_NQR_line_MHz": 3.63}, "Ge2": {"Vzz_1e21_V_per_m2": 11.4, "asymmetry": 0.3, "isotope": "73Ge", "quadrupole_coupling_size_MHz": 53.9, "highest_NQR_line_MHz": 8.92}, "Ge3": {"Vzz_1e21_V_per_m2": 8.16, "asymmetry": 0.02, "isotope": "73Ge", "quadrupole_coupling_size_MHz": 38.7, "highest_NQR_line_MHz": 6.45}, "Ge4": {"Vzz_1e21_V_per_m2": 11.5, "asymmetry": 0.13, "isotope": "73Ge", "quadrupole_coupling_size_MHz": 54.6, "highest_NQR_line_MHz": 9.09}}}, "structure": {"cell": {"a": 16.844, "b": 3.99, "c": 6.463}, "sites": [["Y", "4c", 0.1409, 0.25, 0.0127], ["Co", "4c", 0.21, 0.25, 0.4924], ["Co", "4c", 0.4663, 0.25, 0.2465], ["Ge", "4c", 0.0661, 0.25, 0.5218], ["Ge", "4c", 0.2987, 0.25, 0.788], ["Ge", "4c", 0.3213, 0.25, 0.1962], ["Ge", "4c", 0.472, 0.25, 0.6338]], "relaxed_in": "r²SCAN", "starting_structure": "a calculated one from the Alexandria database"}, "ground_state": {"method": "r²SCAN", "program": "dft", "energy_above_hull_meV_per_atom": 67, "magnetic_order": "none"}, "notes_on_the_results": {"notes": ["By Löwdin's projections, Co1's d orbitals hold 8.03 electrons, and dxy + dx²−y² − (dxz + dyz)/2 − dz² is +0.05, with z along the axis of Vzz; Co2's d orbitals hold 8.03 electrons, and dxy + dx²−y² − (dxz + dyz)/2 − dz² is +0.09, with z along the axis of Vzz. These counts move charge from anions to cations, so they compare only between sites with like neighbours, and to about 0.03 electron. A positive imbalance makes Vzz more positive, but uneven p orbitals, which aren't counted, often outweigh it.", "At Y, Ge1, Ge2, Ge3 and Ge4, a coarser mesh of k-points may change the gradient by up to a quarter, or by 0.04 × 10²¹ V/m² where it is small."]}, "run_times": {"this_property": ["r²SCAN single point with electric field gradients, 2 runs (28 atoms): 50 s (120 k-points) and 75 s (224 k-points) on 16 vCPUs (Intel Xeon).", "r²SCAN single point (28 atoms, 216 k-points): 1.9 min on 16 vCPUs (Intel Xeon).", "Together these used 64 vCPU-minutes."]}}